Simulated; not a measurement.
{"step": "CH3CH2CH2* → CH3CHCH2* + H*", "face": "MnP-type RhSi(011)", "about": "Part of a network of reactions for the thermal atomic layer deposition of RhSi on itself. The slab was cut from the crystal at rev-vdW-DF2's lattice (a = 5.570, b = 3.107, c = 6.393 Å), and is 7.0 Å thick, with its lowest 50% of atoms held and Si outermost. In rev-vdW-DF2 it had the lowest surface energy of 38 endings of 9 low-index faces that aren't polar, each in its smallest cell, at chemical potentials midway between those of the film's equilibria with its two neighbouring solids. In rev-vdW-DF2's tests of this slab with Cl, CO and an adatom, a finer k-mesh than the energies' moved an energy of adsorption by up to 0.02 eV (1.2%), and more held layers by 0.05 eV (3.8%), where the percentages are of those energies' mean size. The film is taken to be this form of the crystal, though it may grow in another, or be amorphous.", "method": "Plane-wave PAW DFT in our DFT code. rev-vdW-DF2 made the structures and vibrations, from starts that learned potentials proposed, and r²SCAN+rVV10, optB88-vdW and RPBE are single points on those structures. optB88-vdW is close kin to rev-vdW-DF2, so their agreement shows little, and RPBE has no dispersion, so it binds large fragments too weakly. A star marks what is adsorbed. Each fragment is alone in its cell on a clean face, where a film that grows is crowded and rough. Energies are electronic, with no zero-point energy unless they say so. The slab is Rh48Si48, with its lowest 48 atoms held, in a cell of 1.58 nm² by 25 Å, with a dipole correction. Its k-mesh is 2×2 shifted for structures and 2×2 shifted for energies, which are extrapolated from a Gaussian smearing of 0.2 eV. Each energy had a search for lower electronic states. rev-vdW-DF2's also tested for a magnet, and the other methods have spin only where it found one. Wavenumbers are with the slab held still, so by the reduced mass the stretch of a bond to one of its atoms is too low, by up to about half where that atom is much the lighter. Reactants and products are each at their lowest found, and apart, from runs that aren't among those timed here. Atoms count as bonded within 1.22 times the sum of their covalent radii plus 0.1 Å, and hollows of different stacking aren't told apart.", "search": "The learned potential PET-MAD began 18 scans and 40 guesses with the bonds half made, and refined the lowest, which it also tried at 24 other places. Another learned potential climbed from 32 copies of the lowest tops. DFT tried 3 of the lowest paths, and a lower one may exist. Moves between sites and conformers are taken to be faster than the step. One calculator jumped between all these structures, which is the likely cause of any warning on its trajectory's energy.", "known_errors": ["Against 15 barriers of small molecules on Ru, Rh, Ir and NiAl, derived from measurements (three are those of functionals that match molecular beams, one of them RPBE), the mean absolute error was 0.41 eV (46% of the mean size) in rev-vdW-DF2, 0.50 (55%) in r²SCAN+rVV10, 0.35 (39%) in optB88-vdW and 0.16 (18%) in RPBE. On average rev-vdW-DF2 put the 7 from the gas 0.56 eV (77%) too low, the 5 splittings on the surface 0.29 eV (31%) too low and the 3 recombinations 0.28 eV (22%) too high. In rev-vdW-DF2, 29 differences between them of over 0.2 eV (0.87 on average) were 58% off, and 86% had the right sign. So rev-vdW-DF2 missed our pass mark (0.2 eV and 25%, with differences under 50% off and 85% right in sign). RPBE met it. Trends between faces are barely tested. No measured case had a halogen, a precursor or a large ligand, or was on Mo or a silicide.", "A random 162 steps were searched again on PET-MAD alone, about three times as hard and from another seed. In rev-vdW-DF2 its top was over 0.1 eV lower (about 14% of a typical barrier) in 24, and that much higher in 11. Only 10 of the lower ones were converged saddles that lead to the products, and those were at most 0.5 eV lower.", "As a test of the program alone, VASP made r²SCAN+rVV10 single points on the same structures for 1099 steps of smaller fragments without spin. Its barriers differed from our DFT code's by a mean 0.004 eV (0.6% of their mean size), and by at most 0.03."], "outcome": "The top is a saddle that was converged on DFT's forces, with a negative curvature along its mode. DFT relaxations from its two sides gave the structures before and after it. Those could stop at 0.05 eV/Å, so either may be a shelf and no true minimum.", "top_above_the_reactants_eV": {"rev-vdW-DF2": 1.2, "r²SCAN+rVV10": 1.31, "optB88-vdW": 1.27, "RPBE": 1.33, "range": "0.13 eV, 10% of their mean size (0.11 eV without RPBE)"}, "reaction_energy_eV": {"rev-vdW-DF2": 0.61, "r²SCAN+rVV10": 0.64, "optB88-vdW": 0.56, "RPBE": 0.66, "range": "0.10 eV, 16% of their mean size (0.08 eV without RPBE)", "signs": "agree"}, "rates": {"about": "By transition-state theory, at kT/h over the highest in free energy of the top and the two sides, with no tunnelling, diffusion or count of equivalent paths. Where two fragments meet, a constant is per site, and is to be multiplied by both coverages. The adsorbate's atoms vibrate harmonically on a rigid slab, with imaginary modes and those under 50 cm⁻¹ raised to that, which understates the entropy of what is loosely bound.", "°C": [200, 300, 400], "forward": {"rev-vdW-DF2_zero_point_change_to_the_top_eV": -0.18, "rev-vdW-DF2_prefactor_over_the_top_at_300_°C_per_s": "1.1e+13", "log10_rate_constant_per_s": {"rev-vdW-DF2": [2.0, 4.0, 5.5], "r²SCAN+rVV10": [0.9, 3.1, 4.7], "optB88-vdW": [1.3, 3.4, 4.9], "RPBE": [0.7, 2.9, 4.5], "range": [1.3, 1.1, 1.0], "range_without_RPBE": [1.1, 0.9, 0.8]}}, "backward": {"rev-vdW-DF2_zero_point_change_to_the_top_eV": -0.07, "rev-vdW-DF2_prefactor_over_the_top_at_300_°C_per_s": "4.9e+13", "log10_rate_constant_per_s": {"rev-vdW-DF2": [8.1, 9.1, 9.9], "r²SCAN+rVV10": [7.2, 8.5, 9.3], "optB88-vdW": [6.7, 8.0, 8.9], "RPBE": [7.2, 8.4, 9.3], "range": [1.4, 1.1, 1.0], "range_without_RPBE": [1.4, 1.1, 1.0]}}}, "in_rev-vdW-DF2": {"apart": {"CH3CH2CH2*": "C to 1 Si", "CH3CHCH2*": "C to 1 Si (×2)", "H*": "H to 1 Si"}, "along_the_path": {"before": {"eV_against_the_top_on_the_structures_mesh": -1.16, "parting_C4–H6_Å": 1.11, "bonded": "C to 1 Si"}, "top": {"eV_against_the_top_on_the_structures_mesh": 0.0, "parting_C4–H6_Å": 2.01, "bonded": "C to 1 Si; H to 1 Rh"}, "after": {"eV_against_the_top_on_the_structures_mesh": -0.14, "parting_C4–H6_Å": 2.85, "bonded": "H to 2 Rh"}}, "at_the_top": {"bonds_to_the_slab_Å": {"C1–Si(s)": [2.08], "H6–Rh(s)": [1.63]}, "own_bonds_Å": {"C1–C4": 1.41, "C4–C7": 1.48}, "bader_charge_e": -0.28, "bader_charges_e": {"C1": -0.42, "C4": -0.02, "C7": 0.02}, "work_function_eV": {"clean": 4.84, "with_it": 4.27}, "d_band_centre_of_the_bonded_atoms_when_clean_eV": -2.06, "largest_move_of_a_slab_atom_Å": 0.21, "wavenumbers_cm-1": "182i 53 93 123 163 179 327 397 414 506 694 822 891 934 947 976 1151 1205 1331 1366 1404 1422 1457 1690 2882 2923 2989 3023 3060 3076", "structure_Å": "C1 0.00 0.00 2.25; H2 0.90 -0.49 2.64; H3 -0.91 -0.61 2.33; C4 -0.13 1.38 2.50; H5 -1.13 1.83 2.43; H6 -0.03 2.30 0.72; C7 0.99 2.20 3.02; H8 1.95 1.89 2.57; H9 0.85 3.27 2.87; H10 1.09 2.01 4.11; Si(s) 0.35 -0.09 0.20; Rh(s) 0.57 2.19 -0.80"}}, "run_times": ["a search for a fragment's poses with the learned potential PET-MAD (106 atoms): 519 s on 16 vCPUs (AMD EPYC).", "a search for a step's saddles with the learned potential PET-MAD (106 atoms): 1,481 s on 16 vCPUs (AMD EPYC).", "rev-vdW-DF2 search for a saddle and its ends in our DFT code, with the learned potential PET-MAD choosing the steps (106 atoms): 1,199 s on 16 vCPUs (Intel Xeon).", "rev-vdW-DF2 relaxation of a slab in our DFT code (96 atoms): 34 s on 16 vCPUs (AMD EPYC).", "rev-vdW-DF2 single point on a slab in our DFT code, with a search for lower electronic states, 3 runs (96 to 106 atoms): 30 to 258 s each on 16 vCPUs (AMD EPYC).", "r²SCAN+rVV10 single point on a slab in our DFT code, with a search for lower electronic states, 2 runs (96 to 106 atoms): 138 to 142 s each on 16 vCPUs (AMD EPYC).", "optB88-vdW single point on a slab in our DFT code, with a search for lower electronic states, 2 runs (96 to 106 atoms): 26 to 148 s each on 16 vCPUs (AMD EPYC, Intel Xeon).", "RPBE single point on a slab in our DFT code, with a search for lower electronic states, 2 runs (96 to 106 atoms): 19 to 30 s each on 16 vCPUs (AMD EPYC).", "searches for saddles and their ends with a learned potential, and not DFT (106 atoms): 27 s on one shared H100.", "rev-vdW-DF2 force constants of an adsorbate by finite differences in our DFT code, 2 runs (106 atoms): 496 to 801 s each on 16 vCPUs (AMD EPYC, Intel Xeon)."]}